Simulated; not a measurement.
{"formula": "CuHg2BS4", "space_group": "I-4", "property": "point defect", "of": {"defect": "La on Hg's site", "site": ["Hg", "2c", 0, 0.5, 0.25]}, "method": {"name": "DD-RSH-CAM supercell at one k-point, with the atoms held where r²SCAN left them after a search in PBEsol, and corrected for its size", "program": "VASP 6.6.1, with our DFT code for the band gap and the permittivities, and pydefect 0.10.1 for the correction", "known_error": "Seventeen donors' levels were 0.19 eV from measured ones on average, but the six deeper than 0.1 eV were 0.4 off and the worst 1.7."}, "notes": ["Those differ slightly, which adds to the error of any difference between the runs, and can by itself fail a check.", "Only the nearest neighbours are listed, so longer bonds may be left out.", "A shallow level's depth isn't the hybrid's own, since the model takes its mass and permittivity from the study in r²SCAN.", "The remaining notes are on the crystal's structure and ground state.", "r²SCAN puts Cu's and Ag's filled d levels too high, so such a compound's gap is typically 0.6 to 1.1 eV too narrow, and can close."], "caution": "Some of these results are doubtful; see the notes after them.", "structure": {"cell": {"a": 5.493, "c": 10.195}, "sites": [["Cu", "2a", 0, 0, 0], ["Hg", "2b", 0, 0, 0.5], ["Hg", "2c", 0, 0.5, 0.25], ["B", "2d", 0, 0.5, 0.75], ["S", "8g", 0.1786, 0.2794, 0.8638]], "relaxed_in": "r²SCAN", "starting_structure": "a calculated one from the Alexandria database"}, "values": {"host_band_gap_eV": 1.5, "stable_charges": [1, 0], "transition_levels": [{"charges": "+1/0", "above_valence_band_eV": 1.5, "below_conduction_band_eV": 0.0, "kind": "shallow donor"}]}, "ground_state": {"method": "r²SCAN", "program": "our DFT code", "energy_above_hull_meV_per_atom": 34, "magnetic_order": "none"}, "notes_on_the_results": {"notes": ["Charges from +1 to −1 were calculated, in a supercell of 48 atoms whose images lie 10.1 Å apart. There, at one mean-value k-point, away from Γ, VASP relaxed 14 defect structures with PBEsol, and then, with r²SCAN, the best at each charge that the defect held. A relaxation stops, often at its first step in the second functional, once it is predicted to gain under 4 meV more in the first or 8 meV in the second, and that gain is counted. One that runs out of steps may have up to 50 meV left. The size correction (after Kumagai and Oba) uses a static permittivity of 17.2 to 19.8 by axis, from our DFT code's perturbation theory with r²SCAN. That functional gives this crystal a direct gap of only 0.44 eV, so the permittivity is a rough one, from a coarse k-mesh that avoids the points of high symmetry. Of two sites it is on the one that is lowest at a charge of +1, by 0.58 eV in PBEsol. Its other charges were started only there, and on another site its levels may differ.", "VASP then ran DD-RSH-CAM on three of the defect's structures and on the perfect cell, with the atoms held. Those are the states that were stable in r²SCAN or might become so, with any other spin that lay lowest in PBEsol but that neither of the two could hold, and the hybrid hasn't tested any other charge. The valence-band top is the perfect cell's highest level, moved by r²SCAN's step from its k-point to the true top, and the gap of 1.5 eV is DD-RSH-CAM's by our DFT code. These values leave out spin–orbit coupling, which hardly changes the ground state's gap. DD-RSH-CAM's share of exact exchange falls from 100% at short range to 10% at long range, which is the inverse of the crystal's electronic permittivity, and is half way between at 0.4 Å. In our tests DD-RSH-CAM gives Cu₂O its measured gap, but makes those of CuCl, CuBr and CuI 0.5 to 0.8 eV too wide.", "As the Fermi level rises through the gap, the defect's charge goes from +1 to 0. (+1/0) is shallow: no deeper state of its electron was found, and a hydrogen-like model with a calculated band mass of 0.14 free-electron masses binds it by under 0.01 eV. No negative state was found to be stable in the gap (though the crossing (+1/−1) lies only 0.19 eV inside the conduction band).", "Counting from the valence-band top, the study from r²SCAN's energies, in HSE06's gap of 1.3 eV, has (+1/0) shallow, under 0.01 eV from the conduction-band bottom by a hydrogen-like model.", "At a charge of +1, it has 4 S at 2.75 to 2.83 Å, where Hg had 4 S at 2.61 Å, and lies 0.4 Å off the site.", "In DD-RSH-CAM some of the charge is in a band at a charge of 0, so that state is left out.", "At a charge of −1 at least one starting structure didn't settle, or rearranged the whole cell, and is left out. Where La has a partly filled d or f shell, its levels are less sure, since its structures and spins come from semilocal functionals, and a hybrid too can misplace such a shell.", "These further numbers aren't settled. A state at a charge of 0 isn't counted, since some of the charge is in a band. If it is counted, then by DD-RSH-CAM's own states, at +1, 0 and −1, (+1/0) lies 0.37 eV inside the conduction band. The energy of so spread an electron depends on the cell. At its one k-point, the perfect crystal's lowest empty level lies 0.63 eV above the conduction-band bottom, and the electron gains up to 0.19 eV by exchange with itself."]}, "run_times": {"this_property": ["Our DFT code, r²SCAN DFPT permittivity and Born charges with their ground state (8 atoms, 245 k-points, further k-points of its own for the field's response): 92 s on 16 vCPUs (AMD EPYC).", "Our DFT code, RPA@r²SCAN dielectric matrix at one q-point with its ground state (8 atoms, 4 k-points, 642 empty bands, 150 eV screening cutoff): 8 s on 16 vCPUs (AMD EPYC).", "Our DFT code, DD-RSH-CAM single point (8 atoms, 5×5×5 k-mesh): 49 s on 16 vCPUs (AMD EPYC).", "Our DFT code, DD-RSH-CAM's screened stand-in single point with band energies (8 atoms, 5×5×5 k-mesh, bands at 2 k-points): 72 s on 16 vCPUs (AMD EPYC).", "Our DFT code, HSE06 single point with band energies (8 atoms, 5×5×5 k-mesh, bands at 2 k-points): 1.9 min on 16 vCPUs (Intel Xeon).", "Our DFT code, r²SCAN single point with band energies (8 atoms, 128 k-points, bands at 4 k-points): 4 s on 4 vCPUs (AMD EPYC 9R45).", "Our DFT code, r²SCAN DFPT permittivity and Born charges with their ground state (8 atoms, 4×4×4 k-mesh): 3.5 min on 4 vCPUs (AMD EPYC 9R14).", "Our DFT code, r²SCAN DFPT Γ-point phonons with their ground state (8 atoms, 4×4×4 k-mesh): 15 min on 4 vCPUs (AMD EPYC 9R45).", "pydefect, finite-size charge corrections, 14 runs: 2 s each on 4 vCPUs (Intel Xeon), summing to 28 s.", "Its runs, timed or not, include those on the perfect crystal, and the semilocal search for the defect's structures."]}}